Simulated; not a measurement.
{"formula": "BiAlO3", "space_group": "R3c", "property": "doping limits", "method": {"name": "r²SCAN supercells of the charged native defects, at one k-point, corrected for their size, and set against HSE06's band edges", "program": "VASP 6.6.1, with our DFT code for the band edges and the permittivity, and pydefect 0.10.1 for the correction", "known_error": "Where two crystals' limits differed by 0.75 eV or more, the one with the lower value had reached the higher measured carrier density in 26 of 26 p-type pairs, mostly against three oxides, and 36 of 47 n-type ones, and in wide gaps the limits can be too hopeful by 0.7 eV or more."}, "notes": ["The limits are from vacancies of Bi, Al and O; interstitial Bi, Al and O; the antisites O on Al, O on Bi, Al on O, Bi on O and Bi on Al. Net charges are in brackets, with any spin. With its electrons paired, each is taken at its usual charges, or, if it has none, at growing charges of both signs, up to one that is too great for it, and beyond 4 only as far as its ions' full charges lead. Unpaired electrons are tried where one of those states has a level for them. A listed state needn't be the defect's stable one anywhere in the gap, and at a high charge may include carriers that the host traps beside it. The supercell has 80 atoms, and its images lie 10.7 Å apart. There, at one mean-value k-point, away from Γ, VASP relaxed 74 defect structures with PBEsol, and then, with r²SCAN, each defect's best at each charge that it held. A relaxation stops, often at its first step in the second functional, once it is predicted to gain under 4 meV more in the first or 8 meV in the second, and that gain is counted. One that runs out of steps may have up to 50 meV left. The size correction (after Kumagai and Oba) uses a static permittivity of 30 to 56 by axis.", "A limit is the Fermi level at which the first of these native defects costs nothing, and says nothing of whether a dopant dissolves or is shallow.", "The remaining notes are on the crystal's structure and ground state.", "The measured crystal that matches it was made under high pressure, and may be only metastable at normal pressure.", "A real form can lie above another if it is made at high pressure or temperature. DFT can also misrank two forms, as r²SCAN puts rutile above anatase, and hcp Co above bcc.", "With spin–orbit coupling a gap in r²SCAN is usually too narrow, so it needn't be nearer the real one than the gap without."], "caution": "Some of these results are doubtful; see the notes after them.", "values": {"host_band_gap_eV": 4.14, "p_type_limit_above_valence_band_eV": 0.9, "n_type_limit_below_conduction_band_eV": 1.16, "growth_for_these_limits": "the best for each doping"}, "structure": {"cell": {"a": 5.373, "c": 13.358}, "sites": [["Bi", "6a", 0, 0, 0], ["Al", "6a", 0, 0, 0.2241], ["O", "18b", 0.1352, 0.3445, 0.295]], "relaxed_in": "r²SCAN", "starting_structure": "a measured one from the Crystallography Open Database"}, "ground_state": {"method": "r²SCAN", "program": "our DFT code", "energy_above_hull_meV_per_atom": 53, "magnetic_order": "none"}, "notes_on_the_results": {"notes": ["Aligned by the mean electrostatic potential, HSE06's valence-band top lies 0.67 eV below r²SCAN's, and its conduction-band bottom 0.06 eV above r²SCAN's, whose gap is 3.41 eV with the supercell's settings. These values leave out spin–orbit coupling, which narrows the ground state's gap by 0.43 eV. The chemical potentials are bounded by the crystal's competing phases, calculated in our DFT code with r²SCAN at 0 K, and by O₂ at 1000 K and 1 bar, with free energies from CODATA and the NIST-JANAF tables. Any lower form of its own formula is ignored. These energies put the crystal 53 meV per atom above its competing phases of other formulas, so it is taken as level with them, which narrows the chemical potentials' range or fixes them. No growth is in equilibrium with so unstable a crystal. Its own atoms' chemical potentials are on average 0.05 eV higher than those that are used, and one element's may be many times that, which could shift a limit either way.", "p-type limit: 0.90 eV, counted from the valence-band top into the gap. With the Fermi level there, the O vacancy (2+) costs nothing. This is with chemical potentials, counted from the elements at 0 K, of −1.56 eV for Bi, −6.73 eV for Al and −1.10 eV for O, in equilibrium with O₂ gas at 1000 K and 1 bar, solid Bi₂O₃ from the Materials Project and solid Bi₂Al₄O₉ from the Materials Project.", "In that growth, with the Fermi level at the valence-band top, the formation energies, in the order in which the donors would pin it, are −1.80 eV for the O vacancy (2+), −1.33 eV for Bi on Al (2+), −2.71 eV for Al on O (5+), −0.81 eV for interstitial Al (3+), −0.74 eV for Bi on O (5+), 0.03 eV for interstitial Bi (5+), 0.24 eV for Al on O (4+, spin 1/2), 1.33 eV for interstitial Bi (4+, spin 1/2), 1.70 eV for Bi on O (4+, spin 1/2), 2.45 eV for interstitial Bi (3+), 1.07 eV for Bi on Al (+, spin 1/2), 3.59 eV for Al on O (3+), 1.31 eV for the O vacancy (+, spin 1/2), 4.07 eV for O on Al (3+), 4.10 eV for Bi on O (3+), 2.98 eV for interstitial Al (2+, spin 1/2), 4.84 eV for O on Al (2+, spin 1/2), 5.64 eV for interstitial Bi (2+, spin 1/2), 7.31 eV for Al on O (2+, spin 1/2), 7.34 eV for Bi on O (2+, spin 1/2), 5.76 eV for O on Al (+), 10.18 eV for Bi on O (+) and 10.85 eV for Al on O (+). Around the O vacancy (2+), its 2 nearest Al (at first 1.87 to 1.98 Å away) move about 0.25 Å outwards.", "n-type limit: 1.16 eV, counted from the conduction-band bottom into the gap. With the Fermi level there, the Al vacancy (3−) costs nothing. This is with chemical potentials, counted from the elements at 0 K, of 0.00 eV for Bi, −5.17 eV for Al and −2.14 eV for O, in equilibrium with elemental Bi, solid Bi₂O₃ from the Materials Project and solid Bi₂Al₄O₉ from the Materials Project.", "In that growth, with the Fermi level at the conduction-band bottom, the formation energies, in the order in which the acceptors would pin it, are −3.49 eV for the Al vacancy (3−), −3.30 eV for the Bi vacancy (3−), −1.67 eV for O on Al (5−), −1.34 eV for O on Bi (5−), 0.18 eV for O on Al (4−, spin 1/2), 0.29 eV for O on Bi (4−, spin 1/2), 0.73 eV for O on Al (3−), 0.74 eV for O on Bi (3−), 1.66 eV for interstitial O (2−), 3.28 eV for O on Al (2−, spin 1/2), 3.49 eV for O on Bi (2−, spin 1/2), 3.47 eV for interstitial O (−, spin 1/2), 12.14 eV for Al on O (3−), 5.92 eV for O on Bi (−), 12.15 eV for Al on O (2−, spin 1/2), 6.38 eV for O on Al (−) and 9.38 eV for Bi on O (−). For Al on O (−) there is only a rough estimate from PBEsol, by which it would pin the Fermi level later. Around the Al vacancy (3−), its 6 nearest O (at first 1.87 to 1.98 Å away) move about 0.15 Å outwards.", "HSE06 often falls short in a gap this wide. DD-RSH-CAM, a hybrid whose exact exchange follows the crystal's screening in r²SCAN, puts the band edges 4.7 eV apart, by our DFT code and without spin–orbit coupling. In oxides that is often 0.5 eV or more too wide. With its edges in place of HSE06's, the same defects would give a p-type limit of 1.29 eV and an n-type limit of 1.33 eV. In our tests on four oxides and nitrides, published n-type limits lay within about 0.2 eV of DD-RSH-CAM's, and three p-type ones between the two hybrids'.", "O on Bi (+) is left out, since it doesn't hold that charge here, and takes electrons from the valence band or from distant atoms. Bi on O (3−) and Bi on O (2−) are left out, since each doesn't hold that charge here, and gives electrons to the conduction band or to distant atoms. Whether a defect holds a charge was tested only in PBEsol or r²SCAN, so a state that is left out might be held with the Fermi level between r²SCAN's band edge and HSE06's.", "The remaining notes are on the crystal's structure and ground state.", "Another structure of this formula, one built by analogy with a form of BiGaO₃, in space group Pcca, lies 7 meV per atom below the crystal.", "Without spin–orbit coupling, a wide gap in r²SCAN of an oxide of Bi is typically within about 10% of the measured edge of absorption."]}, "run_times": {"this_property": ["Our DFT code, r²SCAN single point (10 atoms, 108 k-points): 6 s on 4 vCPUs (AMD EPYC).", "Our DFT code, HSE06 single point with band energies (10 atoms, 4×4×4 k-mesh, bands at 1 k-point): 13 s on 16 vCPUs (AMD EPYC).", "Our DFT code, r²SCAN single point with band energies (10 atoms, 196 k-points, bands at 4 k-points): 8 s on 4 vCPUs (AMD EPYC).", "Our DFT code, r²SCAN DFPT Γ-point phonons, permittivity and Born charges with their ground state (10 atoms, 108 k-points, further k-points of its own for the field's response): 13 s on 16 vCPUs (AMD EPYC).", "pydefect, finite-size charge corrections, 114 runs: 1 to 3 s each on 4 vCPUs, summing to 4.5 min.", "Our DFT code, r²SCAN DFPT permittivity and Born charges with their ground state (10 atoms, 108 k-points, further k-points of its own for the field's response): 11 s on 4 vCPUs (AMD EPYC).", "Our DFT code, RPA@r²SCAN dielectric matrix at one q-point with its ground state (10 atoms, 4 k-points, 999 empty bands, 150 eV screening cutoff): 7 s on 16 vCPUs (AMD EPYC).", "Our DFT code, DD-RSH-CAM single point (10 atoms, 4×4×4 k-mesh): 14 s on 16 vCPUs (AMD EPYC).", "Our DFT code, DD-RSH-CAM's screened stand-in single point with band energies (10 atoms, 4×4×4 k-mesh, bands at 1 k-point): 19 s on 16 vCPUs (AMD EPYC).", "Its runs, timed or not, include those on the perfect crystal, and any on an element, but not those behind its hull of competing phases."]}}